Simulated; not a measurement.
{"formula": "Li3Cr2(PO4)2F2", "space_group": "P-1", "property": "Bader charges", "method": {"name": "r²SCAN+U (U = 1 eV on Cr), with Bader's analysis of the density", "program": "our DFT code", "known_error": "In our tests on over 100 crystals, our DFT code's and VASP's mean charges of an element differed by 0.01 e in the median, and by about 0.3 e at most, in perchlorates, where our DFT code's match a calculation with all the electrons."}, "notes": ["Sites are numbered by element in the order of the structure's list, and are given only where an element's atoms differ by 0.05 e or more.", "A Bader charge is not an oxidation state: in a salt it's usually smaller, and in an alloy it also counts how the atoms share the space.", "Our own script averages the atoms' charges, and gives any maximum of the density on a bond between two like atoms of a non-metal or metalloid to those atoms.", "The remaining notes are on the crystal's structure and ground state.", "In our tests on oxides, the gap in r²SCAN with a U missed measured ones by 0.5 eV on average, and was about as often too wide as too narrow.", "r²SCAN+U can choose the wrong magnetic order, or give one to a crystal that really has none."], "structure": {"cell": {"a": 5.2, "b": 5.206, "c": 7.439, "alpha": 105.88, "beta": 107.12, "gamma": 97.45}, "sites": [["Li", "1a", 0, 0, 0], ["Li", "2i", 0.4156, 0.2604, 0.3518], ["Cr", "1c", 0, 0.5, 0], ["Cr", "1g", 0, 0.5, 0.5], ["P", "2i", 0.3644, 0.1752, 0.7386], ["O", "2i", 0.2046, 0.2467, 0.8823], ["O", "2i", 0.2532, 0.879, 0.598], ["O", "2i", 0.3287, 0.8097, 0.1459], ["O", "2i", 0.3502, 0.3733, 0.6153], ["F", "2i", 0.0879, 0.3327, 0.2044]], "relaxed_in": "r²SCAN+U (U = 1 eV on Cr)", "starting_structure": "a calculated one from the Materials Project"}, "values": {"mean_charges_e": {"Li": 0.91, "Cr": 1.78, "P": 3.89, "O": -1.55, "F": -0.82}, "charges_of_unlike_sites_e": {"Cr1": 1.99, "Cr2": 1.58, "O1": -1.53, "O2": -1.57, "O3": -1.53, "O4": -1.58}, "mean_basin_volumes_Å3": {"Li": 3.0, "Cr": 8.9, "P": 2.8, "O": 15.3, "F": 12.9}}, "ground_state": {"method": "r²SCAN+U", "program": "our DFT code", "energy_above_hull_meV_per_atom": 36, "magnetic_order": "ferromagnetic"}, "run_times": {"this_property": ["Our DFT code, r²SCAN+U single point with Bader charges (17 atoms, 384 k-points, spin-polarised): 72 s on 16 vCPUs (Intel Xeon)."]}}